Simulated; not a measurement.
{"formula": "Na2PO3F", "space_group": "P2_12_12_1", "property": "relaxed structure and formation energy", "method": {"name": "r²SCAN", "program": "dft", "known_error": "On oxides and halides in our tests, it missed measured formation enthalpies by 0.07 eV per atom and volumes by 1% on average. Its competing phases and elements may have used any of our builds. Put on one zero, their energies agreed within 0.13 meV per atom in nine of ten, but about one magnetic run in fifty ended in another state."}, "notes": ["A learned potential took the relaxation's first steps, and DFT finished it. No distortion of lower symmetry was looked for, except any that an order of spins or orbitals brings, so the crystal may be unstable against one.", "The hull is built from a list of measured and predicted phases of these elements, in the same method. Most of those were relaxed by a learned potential and then loosely by DFT, which in a few left the potential's cell as it was.", "A label such as Na1 counts that element's sites, in the structure's order.", "The formation energy is relative to bcc Na, black P (measured enthalpies usually start from red P or else from white P, which lies higher), O₂ molecules and F₂ molecules.", "Our list of phases has no other structure of this formula, so none was compared.", "The gap in r²SCAN is typically 20 to 30% too narrow, by our tests."], "structure": {"cell": {"a": 5.39, "b": 6.883, "c": 18.934}, "sites": [["Na", "4a", 0.2194, 0.0597, 0.3098], ["Na", "4a", 0.24, 0.7759, 0.1344], ["Na", "4a", 0.2306, 0.4129, 0.4628], ["Na", "4a", 0.2449, 0.2882, 0.1226], ["P", "4a", 0.198, 0.473, 0.7899], ["P", "4a", 0.2475, 0.0254, 0.968], ["O", "4a", 0.0079, 0.0378, 0.4367], ["O", "4a", 0.0251, 0.9567, 0.9262], ["O", "4a", 0.0789, 0.9475, 0.7014], ["O", "4a", 0.1882, 0.3794, 0.3392], ["O", "4a", 0.2135, 0.5214, 0.2144], ["O", "4a", 0.2252, -0.002, 0.0467], ["F", "4a", 0.1856, 0.7314, 0.3185], ["F", "4a", 0.2429, 0.2585, 0.9589]], "relaxed_in": "r²SCAN", "before_relaxation": {"source": "a calculated one from the Materials Project", "space_group": "P2_12_12_1", "cell": {"a": 5.505, "b": 7.025, "c": 19.231}, "sites": [["Na", "4a", 0.2158, 0.0613, 0.3086], ["Na", "4a", 0.2382, 0.7792, 0.134], ["Na", "4a", 0.2424, 0.4202, 0.4607], ["Na", "4a", 0.2467, 0.289, 0.122], ["P", "4a", 0.1985, 0.4734, 0.7883], ["P", "4a", 0.2401, 0.0203, 0.9688], ["O", "4a", 0.0153, 0.0343, 0.4376], ["O", "4a", 0.0229, 0.9389, 0.9295], ["O", "4a", 0.0743, 0.9479, 0.7017], ["O", "4a", 0.1858, 0.3813, 0.3368], ["O", "4a", 0.2173, 0.5216, 0.2129], ["O", "4a", 0.2223, 0.0043, 0.0475], ["F", "4a", 0.1838, 0.7305, 0.316], ["F", "4a", 0.2176, 0.2507, 0.9554]]}}, "values": {"formation_energy_eV_per_atom": -2.548, "energy_above_hull_meV_per_atom": 15, "cohesive_energy_eV_per_atom": 4.68, "band_gap_eV": 5.45, "gap_is_direct": true, "least_direct_gap_eV": 5.45, "density_g_per_cm3": 2.72, "volume_Å3_per_atom": 12.54, "magnetic_order": "none", "dimensions_of_bonding": 3, "is_polar": false, "nearest_neighbours_Å": {"P–O": 1.51, "P–F": 1.61, "Na–O": 2.26, "Na–F": 2.27}, "neighbours": {"Na1": "1 F at 2.27 Å and 5 O at 2.28 to 2.66 Å [1 more O at 3.10 Å]", "Na2": "6 O at 2.26 to 2.51 Å [NaO₆ octahedron, uneven bonds, angles 70 to 119°; 1 more O at 3.20 Å]", "Na3": "1 F at 2.27 Å and 7 O (4 at 2.36 to 2.53 and 3 at 2.89 to 3.00 Å) [1 more O at 3.25 Å]", "Na4": "5 O at 2.37 to 2.49 Å and 4 F (1 at 2.60, 2 at 3.11 and 1 at 3.13 Å) [1 more F at 3.29 Å]", "P1 and P2": "3 O at 1.51 Å and 1 F at 1.61 to 1.63 Å", "O1": "1 P at 1.51 Å and 5 Na at 2.44 to 2.89 Å", "O2": "1 P at 1.51 Å and 5 Na (4 at 2.49 to 2.60 and 1 at 2.95 Å)", "O3, O4 and O5": "1 P at 1.51 Å and 3 Na at 2.28 to 2.49 Å", "O6": "1 P at 1.51 Å and 4 Na (3 at 2.26 to 2.53 and 1 at 3.00 Å)", "F1": "1 P at 1.63 Å and 2 Na at 2.27 and 2.60 Å", "F2": "1 P at 1.61 Å and 4 Na (1 at 2.27, 2 at 3.11 and 1 at 3.13 Å)"}, "shortest_distances_of_other_pairs_Å": {"Na–P": 2.99, "Na–Na": 3.08}, "lowest_mixture_of_other_formulas": [{"formula": "NaPO3", "space_group": "P-1", "share_of_atoms": 0.714, "formation_energy_eV_per_atom": -2.407, "structure_is_from": "the Materials Project"}, {"formula": "NaF", "space_group": "Fm-3m", "share_of_atoms": 0.286, "formation_energy_eV_per_atom": -2.951, "structure_is_from": "the Materials Project"}], "energy_above_that_mixture_meV_per_atom": 15}, "notes_on_the_results": {"notes": ["Through its 5 to 7 O and 0 to 4 F, each Na shares faces with 3 Na, edges with 0 to 6 Na and 0 to 3 P, and corners with 2 to 6 Na and 2 to 6 P. Through its 3 O and 1 F, P1 shares corners with 11 Na. Through its 3 O and 1 F, P2 shares edges with 7 Na, and corners with 4 Na.", "The relaxed crystal is itself among the listed phases, one from the Materials Project, and the Materials Project or the COD lists a sample in its space group.", "No moments survive from a start with parallel spins.", "The band gap is direct, at Γ."]}, "run_times": {"relaxation_and_ground_state": ["The learned potential PET-MAD, first guess at the structure, which DFT may not use (56 atoms): 16 s on 4 vCPUs (AMD EPYC).", "r²SCAN single point, 2 runs (56 atoms): 21 s (16 k-points, spin-polarised) and 35 s (60 k-points) on 16 vCPUs (AMD EPYC).", "r²SCAN relaxation (56 atoms, 16 k-points, 6 steps): 30 s on 16 vCPUs (AMD EPYC).", "r²SCAN single point with band energies, 2 runs (56 atoms, 16 k-points): 29 s (bands at 17 k-points) and 51 s (bands at 34 k-points) on 16 vCPUs (AMD EPYC).", "Together these used 45 vCPU-minutes."]}}